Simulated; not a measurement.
{"formula": "Bi3Al5O12", "space_group": "Ia-3d", "property": "point defect", "of": {"defect": "Al on Bi's site"}, "method": {"name": "HSE06 supercell at one k-point, with the atoms held where r²SCAN left them after a search in PBEsol, and corrected for its size", "program": "VASP 6.6.1, with our DFT code for the band gap and the permittivities, and pydefect 0.10.1 for the correction"}, "notes": ["Charges from 0 to −2 were calculated, in a supercell of 80 atoms whose images lie 10.6 Å apart. There, at one mean-value k-point, away from Γ, VASP relaxed ten defect structures with PBEsol, and then, with r²SCAN, the best at each charge that the defect held. A relaxation stops, often at its first step in the second functional, once it is predicted to gain under 4 meV more in the first or 8 meV in the second, and that gain is counted. One that runs out of steps may have up to 50 meV left. The size correction (after Kumagai and Oba) uses a static permittivity of 35.", "Only the nearest neighbours are listed, so longer bonds may be left out.", "In such a compound of Bi, HSE06's gap may be too wide as well as too narrow, and the levels' depths err with it.", "The remaining notes are on the crystal's structure and ground state.", "With spin–orbit coupling a gap in r²SCAN is usually too narrow, so it needn't be nearer the real one than the gap without."], "caution": "The crystal's structure or ground state is in some doubt; see the notes after the results.", "values": {"host_band_gap_eV": 4.36, "stable_charges": [0, -2], "further_charges_may_be_stable": true, "transition_levels": [{"charges": "0/-2", "above_valence_band_eV": 3.44, "below_conduction_band_eV": 0.92}]}, "structure": {"cell": {"a": 12.269}, "sites": [["Bi", "24c", 0.125, 0, 0.25], ["Al", "16a", 0, 0, 0], ["Al", "24d", 0.375, 0, 0.25], ["O", "96h", 0.0343, 0.0464, 0.6468]], "relaxed_in": "r²SCAN", "starting_structure": "a calculated one from the Alexandria database"}, "ground_state": {"method": "r²SCAN", "program": "our DFT code", "energy_above_hull_meV_per_atom": 59, "magnetic_order": "none"}, "notes_on_the_results": {"notes": ["VASP then ran HSE06 on four of the defect's structures and on the perfect cell, with the atoms held. Those are the states that were stable in r²SCAN or might become so, and the hybrid hasn't tested any other charge. The valence-band top is the perfect cell's highest level, moved by r²SCAN's step from its k-point to the true top, and the gap of 4.4 eV is HSE06's by our DFT code. These values leave out spin–orbit coupling, which narrows the ground state's gap by 0.53 eV.", "As the Fermi level rises through the gap, the defect's charge goes from 0 to −2. (0/−2) lies 3.44 eV above the valence-band top and 0.92 eV below the conduction-band bottom. It takes more than one electron at once (negative U), and there the charge −1 lies 0.35 eV higher. No positive state was found to be stable in the gap.", "Counting from the valence-band top, the study from r²SCAN's energies, in the same gap, has (0/−2) at 3.52 eV.", "At a charge of −2, it has 5 O at 1.84 to 1.93 Å, where Bi had 8 O at 2.40 to 2.55 Å (of which 3 O are now 2.94 to 3.43 Å away), and lies 0.8 Å off the site, and one O atom has moved 0.8 Å towards the defect's site. At a charge of 0, it has 5 O at 1.85 to 2.13 Å, where Bi had 8 O at 2.40 to 2.55 Å (of which 3 O are now 2.89 to 3.43 Å away), and lies 0.8 Å off the site.", "No run was made at a positive charge, since the search stops where PBEsol shows no level of the defect's own for more holes, so such a state isn't ruled out.", "The remaining notes are on the crystal's structure and ground state.", "The ground state's band edges weren't searched for again with spin–orbit coupling, so its gap with that may be too wide.", "Without spin–orbit coupling, a wide gap in r²SCAN of an oxide of Bi is typically within about 10% of the measured edge of absorption."], "on_the_method": {"known_error": "This sort of defect wasn't checked systematically, but donors' levels deeper than 0.1 eV were 0.3 eV from measured ones on average, and anion vacancies' 0.5 eV."}}, "run_times": {"this_property": ["Our DFT code, r²SCAN single point (80 atoms, 3×3×3 k-mesh): 10 s on 16 vCPUs (AMD EPYC).", "Our DFT code, HSE06 single point (80 atoms, 2×2×2 k-mesh): 2.2 min on 32 vCPUs (AMD EPYC).", "Our DFT code, r²SCAN single point with band energies (80 atoms, 3×3×3 k-mesh, bands at 4 k-points): 12 s on 16 vCPUs (AMD EPYC).", "Our DFT code, r²SCAN DFPT Γ-point phonons, permittivity and Born charges with their ground state (80 atoms, 3×3×3 k-mesh, further k-points of its own for the field's response): 4.6 min on 16 vCPUs (AMD EPYC).", "pydefect, finite-size charge corrections, 24 runs: 2 to 3 s each on 4 vCPUs, summing to 52 s.", "Its runs, timed or not, include those on the perfect crystal, and the semilocal search for the defect's structures."]}}